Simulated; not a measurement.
{"formula": "CsBa2Ta3O10", "space_group": "P4/mmm", "property": "point defect", "of": {"defect": "interstitial Ta"}, "method": {"name": "r²SCAN supercell at one k-point, searched from several starting structures in PBEsol, relaxed in VASP, given its energies by single points in our DFT code, corrected for its size, and set against HSE06's band edges", "program": "VASP 6.6.1 for the supercells' structures, with our DFT code for their energies, our DFT code for the band edges and the permittivity, and pydefect 0.10.1 for the correction", "known_error": "This sort of defect wasn't checked systematically, but donors' levels deeper than 0.1 eV were 0.4 eV from measured ones on average, and anion vacancies' 0.6 eV; formation energies were 0.5 eV off for Schottky and Frenkel pairs, nearly all in halides, and a like calculation of neutral oxygen vacancies was 0.8 eV off. All those tests but the oxygen vacancies' had VASP's energies for the supercells, and not our DFT code's. The cells weren't relaxed again in our DFT code, which would usually change the energies only slightly. A capture's relaxation and emission peak are more sensitive to that."}, "notes": ["Charges from +5 to +1 were calculated, in a supercell of 128 atoms whose images lie 11.2 Å apart. There, at one mean-value k-point, away from Γ, VASP relaxed eleven defect structures with PBEsol, and then, with r²SCAN, the best at each charge that the defect held. A relaxation stops, often at its first step in the second functional, once it is predicted to gain under 4 meV more in the first or 8 meV in the second, and that gain is counted. One that runs out of steps may have up to 50 meV left. The size correction (after Kumagai and Oba) uses a static permittivity of 15 to 35 by axis.", "Each charge's spin was chosen at a k-point that splits degenerate levels, and in PBEsol unless another came close there, so a higher one may be the true one. Only its likeliest places were calculated, so a lower one may have been missed. Only the nearest neighbours are listed, so longer bonds may be left out. In such a compound of Ta, HSE06's gap may be too wide as well as too narrow, and the levels' depths err with it. The edges' error also passes into the formation energies of charged states, and of those with a shallow or localised carrier.", "The remaining notes are on the crystal's structure and ground state.", "The gap in r²SCAN is typically 20 to 30% too narrow, by our tests."], "caution": "Some of these results are doubtful; see the notes after them.", "structure": {"cell": {"a": 3.963, "c": 15.901}, "sites": [["Cs", "1a", 0, 0, 0], ["Ba", "2g", 0, 0, 0.3566], ["Ta", "1d", 0.5, 0.5, 0.5], ["Ta", "2h", 0.5, 0.5, 0.2109], ["O", "2e", 0, 0.5, 0.5], ["O", "2h", 0.5, 0.5, 0.1001], ["O", "2h", 0.5, 0.5, 0.376], ["O", "4i", 0, 0.5, 0.2357]], "relaxed_in": "r²SCAN", "starting_structure": "a calculated one, made by putting other elements into a structure from the Materials Project or the Crystallography Open Database and relaxing it with the learned potential PET-OMat"}, "values": {"host_band_gap_eV": 3.38, "stable_charges": [5, 4, 3], "further_charges_may_be_stable": true, "transition_levels": [{"charges": "+5/+4", "above_valence_band_eV": 2.97, "below_conduction_band_eV": 0.41, "kind": "electron localised at the defect"}, {"charges": "+4/+3", "above_valence_band_eV": null, "below_conduction_band_eV": null}], "formation_energy_with_fermi_level_at_valence_band_top_eV": {"+5": -15.35, "+4": -12.38, "+3": null}, "formation_energy_with_fermi_level_in_mid_gap_eV": -6.9, "growth_for_these_energies": {"favours_the_defect": "most", "chemical_potentials_from_elements_at_0_K_eV": {"Ta": 0.0}, "in_equilibrium_with": ["elemental Ta"]}, "opposite_growth": {"chemical_potentials_from_elements_at_0_K_eV": {"Ta": -8.74}, "in_equilibrium_with": ["O₂ gas at 1000 K and 1 bar", "solid Ba₅Ta₄O₁₅ from the Materials Project", "solid Cs₂BaTa₂O₇ from Alexandria"], "adds_to_formation_energy_eV": 8.74}, "unpaired_electrons": {"+5": 0, "+4": 1}, "capture_of_a_carrier": {"charge_before": 4, "captures": "hole", "zero_phonon_line_eV": 2.97, "relaxation_energy_eV": 0.95, "mean_phonon_energy_meV": 67, "huang_rhys_factor": 14.2, "classical_barrier_to_nonradiative_capture_eV": 1.07, "emission_peak_if_radiative_eV": 2.02, "emission_width_at_300_K_eV": 0.64}}, "ground_state": {"method": "r²SCAN", "program": "our DFT code", "energy_above_hull_meV_per_atom": 0, "magnetic_order": "none"}, "notes_on_the_results": {"notes": ["Aligned by the mean electrostatic potential, HSE06's valence-band top lies 0.73 eV below r²SCAN's, and its conduction-band bottom 0.22 eV above r²SCAN's, whose gap is 2.43 eV with the supercell's settings. These values leave out spin–orbit coupling, which hardly changes the ground state's gap. Unless it is said below, a deep level stays put while those edges move, so its depth changes by that edge's shift.", "The formation energies and levels are from single points in our DFT code with r²SCAN, at the same k-point, on the structures that VASP relaxed: the perfect cell's and the defect's at charges of +5, +4 and +3, and also as the trapped electron distorts it. The elements' energies are our DFT code's too, as the chemical potentials are. The structures, the spins, the orbitals that decide which states count, the band masses and the relaxation that follows a capture are VASP's. So are r²SCAN's own gap and band edges above, and the energy by which the perfect crystal traps a carrier, which therefore compares only roughly with the energies here.", "At the level (+5/+4) the electron is localised on a single Ta (one with 8 O neighbours). Its energy is taken from the orbital that it fills, in the distorted cell with that orbital empty, since r²SCAN would spread it out, and moves with the conduction-band bottom from r²SCAN to HSE06. The level (+4/+3) isn't given: a further electron may well be held like the one before it, but this method can't show how deeply. It isn't known whether the defect can turn negative.", "At a charge of +5, it has 8 O at 2.05 to 2.27 Å, and 4 O atoms have moved 1.0 Å towards it. At a charge of +4 the defect has the localised electron. 73% of its orbital is on one Ta. The Ta's 8 bonds to O, of 2.05 to 2.27 Å, lengthen by between 0.00 and 0.09 Å.", "At a charge of +4 the defect can capture a hole from the valence-band top, which frees 2.97 eV. The atoms then move, by 1.7 amu^½ Å in mass-weighted distance, and give 0.95 eV to phonons, so the emission peaks at 2.02 eV. Of that relaxation, 0.38 eV is the correction for the cell's size, mostly for the ions' polarisation beyond it. The motion and its forces are only those within the cell. By the forces that set off that motion, the phonons' mean energy is 67 meV, and so the Huang–Rhys factor is 14. That makes the band 0.59 eV wide at half its height in the cold, and 0.64 eV at 300 K. The two states' parabolas cross 1.1 eV up, which is the classical barrier to capture without light. Any error in HSE06's gap passes into these energies. Stiff modes rule the phonons' mean energy, so the Huang–Rhys factor is a lower bound. This isn't the light of a transition within Ta's own d or f shells, which wasn't calculated. The hole is taken from its band's edge, though by this method it first traps itself in this crystal, by 0.51 eV, which would lower the zero-phonon line by as much. In our tests in GaN, this method's emission peaks were 0.15 to 0.9 eV too low.", "Where Ta has a partly filled d or f shell, its levels are less sure, since r²SCAN misplaces such a shell. At a charge of +5 the correction for the cell's size is 0.9 eV. It takes the charge as a point, and hasn't been tested here at so high a charge, so what rests on that state is less sure than usual.", "These further numbers aren't settled. By r²SCAN's own states, at +5, +4 and +3, without the trapped one, (+4/+3) lies 0.11 eV inside the conduction band.", "Whether a charge more negative than +3 is stable isn't known, since that turns on an energy that this method can't give.", "These numbers aren't settled, and are only for information. With the Fermi level at the valence-band top, the formation energy came out at −9.14 eV or less at a charge of +3, −5.84 eV or less at +2, −2.50 eV or less at +1 and 0.88 eV or less at 0. A bound isn't a run's energy, but that of the next charge with a weakly bound carrier added.", "O₂ is taken as no richer than at 1000 K and 1 bar, and all else is at 0 K. With the Fermi level less than 3.10 eV above the valence-band top its energy is below zero, so it would form until it had pushed the Fermi level back."]}, "run_times": {"this_property": ["Our DFT code, HSE06 single point with band energies (16 atoms, 36 k-points, bands at 3 k-points): 77 s on 16 vCPUs (Intel Xeon).", "Our DFT code, r²SCAN single point with band energies (16 atoms, 98 k-points, bands at 4 k-points): 19 s on 4 vCPUs (Intel Xeon).", "Our DFT code, r²SCAN DFPT Γ-point phonons, permittivity and Born charges with their ground state (16 atoms, 64 k-points, further k-points of its own for the field's response): 50 s on 16 vCPUs (Intel Xeon).", "pydefect, finite-size charge corrections, 19 runs: 2 to 9 s each on 4 vCPUs, summing to 55 s.", "Our DFT code, r²SCAN single point, 5 runs (1 k-point): from 85 s (129 atoms, charged cell) to 3.0 min (129 atoms, spin-polarised, charged cell) on 4 vCPUs (Intel Xeon), summing to 11 min.", "Our DFT code, r²SCAN single point with band energies (16 atoms, 98 k-points, bands at 18 k-points): 29 s on 4 vCPUs (Intel Xeon).", "Its runs, timed or not, include those on the perfect crystal, and any on an element, but not those behind its hull of competing phases."]}}